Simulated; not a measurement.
{"formula": "Sc11Rh4In9", "space_group": "Cmmm", "property": "electric field gradients and quadrupole couplings", "method": {"name": "r²SCAN", "program": "dft", "known_error": "In our tests on 74 crystals, none a known magnet or with a U, 83 quadrupole couplings lay typically 10% from the measured ones, but small ones can be far off, and in four salts with nearly degenerate d orbitals Fe's Mössbauer splittings were mostly 1.6 to 3 times too large."}, "notes": ["The gradients are for atoms at rest. Vzz is the tensor's principal value of largest size. A coupling is the size of eQVzz/h, for the isotope's tabulated quadrupole moment Q (Stone, IAEA, INDC(NDS)-0833, 2021). A site's number counts its element's sites in the structure's order.", "Spin–orbit coupling is left out, which can move the gradients at and beside In. In our tests it moved some heavy elements' by next to nothing, and Bi's in Bi₂Se₃ by over half.", "The gradients are those of the magnetic state, whose order, uneven filling of the orbitals or slight distortion can give a site a gradient or an asymmetry that the structure's symmetry forbids. Where it makes a site's atoms differ, the largest is given. An NQR line leaves out the hyperfine field of that order, which would split it."], "caution": "Some of these results are doubtful; see the notes after them.", "structure": {"cell": {"a": 14.037, "b": 21.009, "c": 3.361}, "sites": [["Sc", "2a", 0, 0, 0], ["Sc", "4g", 0.3118, 0, 0], ["Sc", "4i", 0, 0.1578, 0], ["Sc", "4i", 0, 0.3732, 0], ["Sc", "8p", 0.2461, 0.1697, 0], ["Rh", "8q", 0.1523, 0.3977, 0.5], ["In", "2c", 0.5, 0, 0.5], ["In", "8q", 0.1064, 0.2611, 0.5], ["In", "8q", 0.146, 0.0718, 0.5]], "relaxed_in": "r²SCAN", "starting_structure": "a calculated one from the Alexandria database"}, "values": {"sites": {"Sc1": {"Vzz_1e21_V_per_m2": -1.33, "asymmetry": 0.57, "isotope": "45Sc", "quadrupole_coupling_size_MHz": 7.05, "highest_NQR_line_MHz": 1.46}, "Sc2": {"Vzz_1e21_V_per_m2": 4.53, "asymmetry": 0.15, "isotope": "45Sc", "quadrupole_coupling_size_MHz": 24.1, "highest_NQR_line_MHz": 5.15}, "Sc3": {"Vzz_1e21_V_per_m2": -0.88, "asymmetry": 0.23, "isotope": "45Sc", "quadrupole_coupling_size_MHz": 4.68, "highest_NQR_line_MHz": 0.997}, "Sc4": {"Vzz_1e21_V_per_m2": 4.57, "asymmetry": 0.12, "isotope": "45Sc", "quadrupole_coupling_size_MHz": 24.3, "highest_NQR_line_MHz": 5.2}, "Sc5": {"Vzz_1e21_V_per_m2": 2.06, "asymmetry": 0.02, "isotope": "45Sc", "quadrupole_coupling_size_MHz": 11.0, "highest_NQR_line_MHz": 2.35}, "Rh": {"Vzz_1e21_V_per_m2": 13.0, "asymmetry": 0.68}, "In1": {"Vzz_1e21_V_per_m2": 11.7, "asymmetry": 0.04, "Vzz_axis": "along c (towards a neighbouring In)", "isotope": "115In", "quadrupole_coupling_size_MHz": 218, "highest_NQR_line_MHz": 36.4}, "In2": {"Vzz_1e21_V_per_m2": -9.24, "asymmetry": 0.64, "Vzz_axis": "towards a neighbouring Rh", "isotope": "115In", "quadrupole_coupling_size_MHz": 173, "highest_NQR_line_MHz": 27.8}, "In3": {"Vzz_1e21_V_per_m2": -10.6, "asymmetry": 0.43, "Vzz_axis": "towards a neighbouring Rh", "isotope": "115In", "quadrupole_coupling_size_MHz": 198, "highest_NQR_line_MHz": 32.5}}}, "ground_state": {"method": "r²SCAN", "program": "dft", "energy_above_hull_meV_per_atom": 0, "magnetic_order": "ferromagnetic", "kind_of_order_is_decided_in_this_method": false}, "notes_on_the_results": {"notes": ["By Löwdin's projections, In1's p orbital along the axis of Vzz holds 0.73 electrons, and the two across it 0.97 each on average; In2's p orbital along the axis of Vzz holds 0.96 electrons, and the two across it 0.81 each on average; In3's p orbital along the axis of Vzz holds 0.97 electrons, and the two across it 0.81 each on average. These counts move charge from anions to cations, so they compare only between sites with like neighbours, and to about 0.03 electron. In our tests such counts followed large changes of a gradient, but not always those of about 10%.", "At Sc1, Sc2, Sc3, Sc4, Sc5 and Rh, a coarser mesh of k-points may change the gradient by up to a quarter, or by 0.04 × 10²¹ V/m² where it is small.", "The remaining notes are on the crystal's structure and ground state.", "The magnetic order is undecided, since the lowest states are too close to rank with confidence. DFT often gives a metal weak moments that the real one lacks, so this one's may not be real."]}, "run_times": {"this_property": ["r²SCAN single point with electric field gradients, 2 runs (24 atoms, spin-polarised): 2.7 min (192 k-points) and 2.8 min (360 k-points) on 16 vCPUs.", "r²SCAN single point (24 atoms, 192 k-points, spin-polarised): 3.1 min on 16 vCPUs (Intel Xeon).", "Together these used 2.3 vCPU-hours."]}}